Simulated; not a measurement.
{"title": "SiCl₂(g) + Cl* → SiCl₃*, at a surface Sn atom next to Ge on Cl-covered Ge(001)-2×1", "sort": "insertion in a surface bond", "process": "epitaxy on Ge from the vapour, or its doping, pretreatment or contamination", "equation": "SiCl₂(g) + Cl* → SiCl₃*", "surface": "Cl-covered Ge(001)-2×1: rows of dimers, eight to a cell. Each dangling bond bears Cl. The site is the two atoms of one dimer (Sn and Ge), which each bear Cl. The step takes place at the first of those two atoms. In the equation, * marks a group on the surface.", "molecules": ["dichlorosilylene"], "series": [{"series": "insertion in a surface bond, as the site's atoms change (reaction: SiCl₂(g) + Cl* → SiCl₃*; crystal: Ge; face: (001)-2×1; cover of the other sites: Cl)", "what_changes": "the site's atoms", "here": "at a surface Sn atom next to Ge"}, {"series": "insertion in a surface bond, as the reaction changes (crystal: Ge; face: (001)-2×1; cover of the other sites: Cl; at a surface Sn atom next to Ge)", "what_changes": "the reaction", "here": "SiCl₂(g) + Cl* → SiCl₃*"}], "method": {"slab": "The slab has 7 atomic layers, and was built at the bulk's r²SCAN+rVV10 lattice constants. Its lowest two layers are held, as is the underside's ending of H. The top's reconstruction and cover were chosen, and weren't tested against others. For this record DFT relaxed all but the 64 held atoms of the slab's 160 (SnGe₁₁₁H₃₂Cl₁₆), in a periodic cell of 16.00 by 16.00 Å at 90° (2.56 nm²) that is 27.5 Å high.", "dft": "Plane-wave PAW DFT in our DFT code, with a cutoff of 510 eV (around which the plane waves fade out), the single k-point (0.25, 0.25), Gaussian smearing of 0.02 eV and a dipole correction. Each gas is one molecule in a box, at the same cutoff. Structures were converged on r²SCAN+rVV10's own forces, to 0.03 eV/Å unless a doubt says otherwise, by our optimiser, in which a learned potential only chooses the next point. Each energy is then a single point with a search for lower electronic states, magnetic ones included. The values in HSE06-D3(BJ), rev-vdW-DF2, RPBE and ωB97M-V are such single points on r²SCAN+rVV10's structures, and not those methods' own minima or saddles. RPBE has no dispersion term, so can put a state that dispersion binds, as it does a large adsorbed molecule, far too high.", "search": "Paths were searched with the potential PET-MAD (PET-MAD-S 1.6, learned from r²SCAN without spin), with D3(BJ) added. From 1 choice of reacting atoms it relaxed 101 poses with the bonds half made, tried to climb from 7 of them to saddles, and drove the bonds from 10 other starts, and found 10 paths, repeats included. One of the lowest paths was then tried in DFT. A lower path, or another reaction altogether, may exist. Any barrier between the gas and the path's start wasn't searched for in DFT.", "clusters": "A value “on a cluster” is the slab's in ωB97M-V, plus the named method's less ωB97M-V's on H9Cl3Ge3SiSn, which is cut from each structure around the reacting atoms, with H on its 9 cut bonds. A gas is its own cluster. Those runs are our DFT code's, all-electron and scalar-relativistic, with the functionals in x2c-TZVPPall with added diffuse functions, and with no counterpoise correction. CCSD(T) is on restricted Hartree–Fock orbitals, with a frozen core and frozen natural orbitals, in x2c-TZVPPall, and MP2 adds the step to x2c-QZVPPall with diffuse functions, without extrapolating. Whatever the cluster leaves out, such as most of a molecule's binding by dispersion, stays the hybrid's. As a test of the cut, the change from r²SCAN+rVV10 to ωB97M-V in the reaction energy differs by 0.08 eV between cluster and slab, or 4% of that value.", "zero_point_terms": "They are harmonic, from the vibrations of 8 atoms at and around the reacting bonds, with all the others held. Each is for r²SCAN+rVV10's own states, and needn't suit a method whose value is between others.", "warnings": "The optimiser's points go through the program's interface for dynamics, which can warn of a trajectory's energy whenever the search jumps to an unrelated structure. A real change of electronic state at a given structure shows against its single point, and is then listed as a doubt."}, "known_errors": ["This sort of step hasn't been checked against measurements. Where 17 of our saddles' energies from the gas were set against experiments, mostly for small molecules on silicon and metals, r²SCAN+rVV10 was off by 0.38 eV on average (70% of their mean size), and too low in 16. On the same structures the error was 0.30 eV (55%) in rev-vdW-DF2, 0.28 eV (51%) in RPBE.", "In 94 random steps of this kind, a second search with two to four times the tries found a path more than 0.1 eV lower, or one with no barrier, in 6, where barriers averaged 1.0 eV. Six slower ones hadn't ended, and neither search can find a mechanism that wasn't among its routes.", "On our structures, mostly of non-metals, VASP's single points repeated 133 of r²SCAN+rVV10's barriers to 0.008 eV on average (1% of their mean size), and 159 reaction energies to 0.012 eV (1%). A finer k-mesh moved such values by under 0.01 eV on average (under 1%), and by 0.17 eV at most.", "Energies are electronic ones, extrapolated to no smearing, with no zero-point, thermal or entropy terms and no spin–orbit coupling. They hold for this slab and coverage, and the slab's size wasn't varied for this case."], "reacting_bonds": {"site_and_mechanism": "the Si atom enters the Sn–Cl bond", "bonds_to_form": ["Si161–Sn11", "Si161–Cl159"], "bonds_to_break": ["Sn11–Cl159"]}, "outcome": "No barrier was found along this path. DFT followed it downhill to the reacted state. It starts 0.15 eV below the reactants apart, with the gas's nearest atom 3.8 Å from one of the surface's.", "values": [{"quantity": "barrier from the path's start to its end", "definition": "No saddle was found, in r²SCAN+rVV10. The other methods didn't test that.", "eV": {"r²SCAN+rVV10": 0.0}}, {"quantity": "reaction energy", "definition": "The energy of the path's end less that of the reactants apart. It's negative where the step releases energy. The product is the minimum in which this path ends, and may not be the lowest.", "eV": {"r²SCAN+rVV10": -2.2, "CCSD(T) on a cluster": -2.12, "HSE06-D3(BJ)": -2.25, "rev-vdW-DF2": -1.84, "RPBE": -1.13, "ωB97M-V": -2.02}, "agreement": "The slab's 4 methods with dispersion agree on the sign, and span 0.41 eV, or 19% of r²SCAN+rVV10's value. RPBE, without dispersion, has the same sign as r²SCAN+rVV10.", "zero_point_term_to_add_eV": {"r²SCAN+rVV10": 0.07}}], "states": {"about": "All of these are r²SCAN+rVV10's, unless a key names another method. An atom's number is its place in the cell, and a bonded neighbour is any atom within about 1.3 times the sum of the covalent radii, which at a saddle can be a mere contact. Energies count from the surface before the step, with any arriving gas far away. Bader's charges are left out where their basins were doubtful, and on a slab with covalent bonds between like atoms, where their signs can mislead. Löwdin's are on another scale, and are too positive by the electrons that their orbitals miss, as their mean shows. A slab's gap and edges are those of the whole thin slab at its k-points, surface states and underside included, so they aren't the material's own. Those points omit Γ, so they can overstate even the slab's gap, and serve only to compare states. Where a molecule has no bound empty level, its LUMO is a state of its box. The dipole is the whole cell's, and is positive where its positive end is on top.", "in_order": [{"state": "the surface before the step", "is": "a minimum", "lengths_Å": {"Sn11–Cl159": 2.33}, "bonded_neighbours_Å": {"Sn11": "Cl159 2.33, Ge23 2.62, Ge27 2.62, Ge12 2.69", "Cl159": "Sn11 2.33"}, "loewdin_charges_e": {"Sn11": 0.58, "Cl159": -0.26, "mean of all atoms": 0.03}, "gap_eV": {"r²SCAN+rVV10": 1.75, "HSE06-D3(BJ)": 2.15}, "band_edges_from_the_vacuum_eV": {"r²SCAN+rVV10": {"highest_filled": -6.61, "lowest_empty": -4.86}, "HSE06-D3(BJ)": {"highest_filled": -6.87, "lowest_empty": -4.72}}, "dipole_e_Å": -2.07}, {"state": "the arriving gas", "is": "a molecule of SiCl₂", "bonded_neighbours_Å": {"Si161": "Cl162 2.08, Cl163 2.08"}, "loewdin_charges_e": {"Si161": 0.6, "mean of all atoms": 0.06}, "homo_lumo_gap_eV": {"r²SCAN+rVV10": 3.3, "HSE06-D3(BJ)": 4.12}}, {"state": "the path's start", "is": "no minimum, but the point from which DFT's free relaxation began, as the potential's search placed it", "energy_eV": -0.15, "lengths_Å": {"Si161–Sn11": 5.56, "Si161–Cl159": 3.77, "Sn11–Cl159": 2.34}}, {"state": "the path's end", "is": "a minimum", "energy_eV": -2.2, "lengths_Å": {"Si161–Sn11": 2.6, "Si161–Cl159": 2.02, "Sn11–Cl159": 3.94}, "bonded_neighbours_Å": {"Sn11": "Si161 2.60, Ge27 2.64, Ge23 2.64, Ge12 2.70", "Cl159": "Si161 2.02", "Si161": "Cl159 2.02, Cl163 2.03, Cl162 2.03, Sn11 2.60"}, "loewdin_charges_e": {"Sn11": 0.2, "Cl159": -0.17, "Si161": 0.92, "mean of all atoms": 0.03}, "gap_eV": {"r²SCAN+rVV10": 1.75, "HSE06-D3(BJ)": 2.15}, "dipole_e_Å": -1.86}]}, "structures": {"about": "Positions in Å of the reacting groups and the atoms that hold them, with the vacuum along +z. The slab is periodic in its plane, so two bonded atoms may be printed a cell apart. The minima and saddles are r²SCAN+rVV10's.", "the path's start": "Sn11 8.72 8.00 15.56; Ge12 11.40 8.00 15.41; Ge23 8.06 5.94 14.09; Ge27 8.06 10.06 14.09; Cl159 7.94 8.00 17.76; Si161 9.81 7.36 20.97; Cl162 10.16 9.41 20.91; Cl163 8.55 7.20 22.62", "the path's end": "Sn11 8.72 8.00 15.71; Ge12 11.40 7.99 15.36; Ge23 8.08 5.98 14.13; Ge27 8.09 10.02 14.13; Cl159 6.87 8.35 19.17; Si161 8.68 8.12 18.31; Cl162 9.87 9.70 18.78; Cl163 9.57 6.43 18.98"}, "run_times": ["relaxations with the learned potential PET-MAD and D3(BJ) (160 atoms): 30 s on 8 vCPUs (AMD EPYC).", "search for the step's paths with the learned potential PET-MAD and D3(BJ) (163 atoms): 1,200 s on 16 vCPUs (Intel Xeon).", "r²SCAN+rVV10 relaxation in our DFT code, with the learned potential PET-MAD choosing the steps, 4 runs (160 to 163 atoms): 192 to 3,033 s each on 16 vCPUs (AMD EPYC, Intel Xeon).", "r²SCAN+rVV10 single point in our DFT code, with a search for lower electronic states, 6 runs (160 to 163 atoms): 271 to 970 s each on 16 vCPUs (AMD EPYC, Intel Xeon).", "r²SCAN+rVV10 relaxation of a molecule in our DFT code, with the learned potential PET-MAD choosing the steps (3 atoms): 15 s on 8 vCPUs (AMD EPYC).", "r²SCAN+rVV10 single point of a molecule in our DFT code, with a search for lower electronic states (3 atoms): 24 s on 8 vCPUs (AMD EPYC).", "r²SCAN+rVV10 search for saddles and their ends in our DFT code, with the learned potential PET-MAD choosing the steps (163 atoms): 8,047 s on 16 vCPUs (Intel Xeon).", "rev-vdW-DF2 single point of a molecule in our DFT code, with a search for lower electronic states (3 atoms): 11 s on 8 vCPUs (AMD EPYC).", "RPBE single point of a molecule in our DFT code, with a search for lower electronic states (3 atoms): 6 s on 8 vCPUs (AMD EPYC).", "HSE06-D3(BJ) single point of a molecule in our DFT code, with a search for lower electronic states (3 atoms): 16 s on 8 vCPUs (AMD EPYC).", "ωB97M-V single point of a molecule in our DFT code, with a search for lower electronic states (3 atoms): 31 s on 8 vCPUs (AMD EPYC).", "rev-vdW-DF2 single point in our DFT code, with a search for lower electronic states, 2 runs (160 to 163 atoms): 274 to 291 s each on 16 vCPUs (AMD EPYC, Intel Xeon 6975P-C).", "RPBE single point in our DFT code, with a search for lower electronic states, 2 runs (160 to 163 atoms): 544 to 564 s each on 16 vCPUs (Intel Xeon).", "HSE06-D3(BJ) single point in our DFT code, with a search for lower electronic states, 2 runs (160 to 163 atoms): 42 to 46 s each on one H100.", "ωB97M-V single point in our DFT code, with a search for lower electronic states, 2 runs (160 to 163 atoms): 130 to 141 s each on one H100.", "r²SCAN+rVV10 force constants by finite differences in our DFT code, 2 runs (160 to 163 atoms): 1,646 to 2,297 s each on 16 vCPUs (AMD EPYC, Intel Xeon).", "r²SCAN+rVV10 force constants by finite differences in our DFT code (3 atoms): 42 s on 8 vCPUs (AMD EPYC).", "single points of a molecule or a capped cluster in HSE06-D3(BJ), ωB97M-V, r²SCAN+rVV10, in a triple-zeta basis, in our DFT code, 3 runs (3 to 17 atoms): 6 to 29 s each on 8 vCPUs (AMD EPYC, AMD EPYC 9755).", "CCSD(T) of a molecule or a capped cluster in a triple-zeta basis, with MP2 in a quadruple-zeta one, in our DFT code (14 atoms): 151 s on 16 vCPUs (Intel Xeon).", "CCSD(T) of a molecule or a capped cluster in a triple-zeta basis, with MP2 in a quadruple-zeta one, in our DFT code (3 atoms): 19 s on 8 vCPUs (Intel Xeon).", "CCSD(T) of a molecule or a capped cluster in a triple-zeta basis, with MP2 in a quadruple-zeta one, in our DFT code (17 atoms): 61 s on 32 vCPUs (AMD EPYC)."]}